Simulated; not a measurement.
{"formula": "K2CoPt2O6", "space_group": "C2/m", "property": "refractive index and optical absorption", "method": {"name": "r²SCAN+U by independent particles, moved to HSE06's gap, without excitons, local fields, phonons or spin–orbit coupling", "program": "dft", "known_error": "We have no test on magnets, and in our tests on 54 other crystals with direct gaps over 1.2 eV, it missed the refractive index measured below the gap by 3% on average."}, "notes": ["In a magnet one shift for all transitions is crude, and those within an ion's own shell, which colour many such crystals, are missing. If p, d or f levels of Pt form a band edge, spin–orbit coupling mixes them, which can brighten a weak or forbidden transition, though not one that parity forbids, and can shrink the spread between polarisations.", "The onsets share the error of HSE06's gap. In our tests on 44 magnetic insulators of 3d metals, HSE06 missed the measured gap, mostly an edge of absorption, by 0.7 eV on average, and was usually too wide.", "Coordinates of k are in the reciprocal axes of the conventional cell.", "The remaining notes are on the crystal's structure and ground state.", "In our tests on oxides, the gap in r²SCAN with a U missed measured ones by 0.5 eV on average, and was about as often too wide as too narrow.", "r²SCAN+U can choose the wrong magnetic order, or give one to a crystal that really has none."], "caution": "The crystal's structure or ground state is in some doubt; see the notes after the results.", "structure": {"cell": {"a": 5.405, "b": 9.417, "c": 6.237, "beta": 106.33}, "sites": [["K", "4g", 0, 0.1645, 0], ["Co", "2c", 0, 0, 0.5], ["Pt", "4h", 0, 0.334, 0.5], ["O", "4i", 0.2889, 0, 0.3323], ["O", "8j", 0.2247, 0.1719, 0.6665]], "relaxed_in": "r²SCAN+U (U = 2.3 eV on Co)", "starting_structure": "a calculated one from the Alexandria database"}, "values": {"refractive_index_at_long_wavelengths": 2.16, "electronic_permittivity": 4.67, "refractive_index_at_589_nm": 2.25, "refractive_index_at_589_nm_by_polarisation": {"perpendicular to the ab plane": 2.0, "along a": 2.36, "along b": 2.37}, "birefringence_at_long_wavelengths": 0.31, "birefringence_at_589_nm": 0.367, "abbe_number": 16, "onset_of_direct_absorption_at_1_per_μm_eV": 3.36, "onset_above_band_gap_eV": 0.25, "onset_of_direct_absorption_at_10_per_μm_eV": 3.78, "direct_absorption_at_589_nm_per_μm": 0, "efficiency_of_an_ideal_solar_cell_0.5_μm_thick_by_direct_absorption_percent": 1.8}, "ground_state": {"method": "r²SCAN+U", "program": "dft", "energy_above_hull_meV_per_atom": 0, "magnetic_order": "ferromagnetic", "kind_of_order_is_decided_in_this_method": false}, "notes_on_the_results": {"notes": ["Every transition is moved up by 1.12 eV, which makes the least direct gap 3.28 eV, as in HSE06. The band gap in HSE06 is 3.11 eV, and without phonons nothing is absorbed between the two.", "The transition across r²SCAN+U's least direct gap, at a point near k = (0.28, 1, 0.25), is weak: its Kane energy 2|p|²/m is 0.07 eV, as a mean over polarisations. The first transition at that point whose mean Kane energy is 1 eV or more lies 2.11 eV higher.", "Some polarisation reaches 1 per μm at 3.31 eV, and at 3.59 eV all of them do, a spread of 0.29 eV. The first polarisation lies nearly perpendicular to the bc plane and the last nearly perpendicular to the ab plane, 72° apart.", "Up to 10 eV, the mean ε₂, smoothed by 0.1 eV, has 5 peaks, of which the lowest in energy and the most prominent are 3.0 at 4.3 eV, 5.8 at 5.9 eV, 6.7 at 7.0 eV and 4.7 at 8.3 eV.", "Sunlight (AM1.5G) offers 1.3 mA/cm² above the band gap of 3.11 eV, of which a film 500 nm thick on a mirror, with no reflection at its front, absorbs 0.7 by direct transitions. With only the radiative loss of a perfect absorber with that gap, a film's efficiency would be 1.8%.", "The remaining notes are on the crystal's structure and ground state.", "The magnetic order is undecided, since the lowest states are too close to rank with confidence."]}, "run_times": {"this_property": ["HSE06 single point with band energies (11 atoms, 48 k-points, bands at 7 k-points, spin-polarised): 77 s on 16 vCPUs (Intel Xeon).", "r²SCAN+U single point with independent-particle optics (11 atoms, 240 k-points, 60-point k-mesh for the optics, 104 bands, k·p interpolation between the k-points, spin-polarised): 35 s on 16 vCPUs (Intel Xeon).", "r²SCAN+U single point with independent-particle optics (11 atoms, 240 k-points, 1 k-point for the optics, 32 empty bands, spin-polarised): 49 s on 16 vCPUs (Intel Xeon).", "Together these used 43 vCPU-minutes."]}}